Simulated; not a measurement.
{"formula": "Na2DyMoO4(PO4)", "space_group": "Ibca", "property": "band gap", "method": {"name": "HSE06, without phonons or spin–orbit coupling", "program": "our DFT code"}, "notes": ["Real 4f levels can lie within the gap, and absorb light below it.", "Coordinates of k are in the reciprocal axes of the conventional cell.", "The remaining notes are on the crystal's structure and ground state.", "Dy is calculated as trivalent, with its 4f electrons held in the core, so their moment and levels are left out. Its PAW file is pslibrary's, regenerated with an added f projector that was set by agreement with VASP."], "values": {"band_gap_eV": 5.76, "gap_type": "direct", "valence_top_at": "zone-boundary point k = (0, 0, 1)", "conduction_bottom_at": "zone-boundary point k = (0, 0, 1)", "least_direct_gap_eV": 5.76}, "structure": {"cell": {"a": 6.883, "b": 12.072, "c": 17.924}, "sites": [["Na", "16f", 0.009, 0.0522, 0.1539], ["Dy", "8d", 0.25, 0.3208, 0], ["Mo", "8e", 0, 0.25, 0.3214], ["P", "8d", 0.25, 0.0681, 0], ["O", "16f", 0.0371, 0.1299, 0.768], ["O", "16f", 0.0749, 0.1474, 0.0075], ["O", "16f", 0.2093, 0.228, 0.3781], ["O", "16f", 0.2386, 0.0077, 0.5686]], "relaxed_in": "r²SCAN", "starting_structure": "a calculated one from the Materials Project"}, "ground_state": {"method": "r²SCAN", "program": "our DFT code", "energy_above_hull_meV_per_atom": 22, "band_gap_eV": 4.64, "magnetic_order_without_4f_moments": "none"}, "notes_on_the_results": {"on_the_method": {"known_error": "In our tests on 35 oxides of early transition metals to which it gave over 4 eV, HSE06's gap was always wider than the measured one, mostly an edge of absorption, by 1.0 eV on average."}}, "run_times": {"this_property": ["Our DFT code, HSE06 single point with band energies (52 atoms, 16 k-points, bands at 4 k-points): 5.5 min on 32 vCPUs (AMD EPYC)."]}}